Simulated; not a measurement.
{"formula": "Hf5S8", "space_group": "C2/m", "property": "surface energy and work function", "of": {"face": "(2 0 -1)", "terminations": ["4 S, with 4 Hf at 1.51 Å beneath it as cut", "Hf, with 4 S at 1.52 Å beneath it as cut"]}, "method": {"name": "r²SCAN on a slab", "program": "dft", "known_error": "In our r²SCAN tests, work functions were 0.2 eV too low on average and up to 0.7 (37 faces of 16 crystals), and five elements' mean surface energies within 21% of measurement; compounds' are untested."}, "notes": ["The surface stress is rough: in our test on one face of a metal, it went from 0.8 to 1.9 N/m with the mesh and the thickness.", "The cut breaks 6.7 Hf–S (2.56 to 2.57 Å) and 2.2 Hf–Hf (3.09 Å) bonds per nm², for the two new faces together.", "The slab's two sides differ, so its energy and stress are their means, and any pair of numbers is in the order of the terminations.", "The slab is bare and stoichiometric. A learned potential (PET-OMat) chose its cut and starting positions, from which r²SCAN relaxed it, with its middle held. A reconstruction may have been missed, and no other thickness was tried.", "The values leave out spin–orbit coupling."], "structure": {"cell": {"a": 12.107, "b": 7.203, "c": 8.622, "beta": 133.84}, "sites": [["Hf", "2a", 0, 0, 0], ["Hf", "4h", 0, 0.2611, 0.5], ["Hf", "4i", 0.2586, 0, 0.0077], ["S", "4i", 0.0353, 0, 0.3305], ["S", "4i", 0.4574, 0, 0.6657], ["S", "8j", 0.2084, 0.2478, 0.1707]], "relaxed_in": "r²SCAN", "starting_structure": "a guess, made by putting other elements into another crystal's structure, and relaxing or resizing it with learned potentials", "slab": {"atoms": 26, "thickness_A": 12.1, "surface_cell": {"a": 7.19, "b": 7.19, "gamma": 119.9}}}, "values": {"mean_surface_energy_J_per_m2": 0.72, "work_function_eV": [5.07, 2.78], "mean_tensile_surface_stress_averaged_over_directions_N_per_m": -0.5, "outer_atoms_move_out_from_slab_middle_A": [{"S": -0.05}, {"Hf": -0.38}]}, "ground_state": {"method": "r²SCAN", "program": "dft", "energy_above_hull_meV_per_atom": 29, "magnetic_order": "none"}, "notes_on_the_results": {"notes": ["Another cut of this face gives 0.67 J/m².", "The remaining notes are on the crystal's structure and ground state.", "The crystal lies 29 meV per atom above another structure of this formula, one built by analogy with a form of InHf₄S₈, in space group R-3m."]}, "run_times": {"this_property": ["The learned potential PET-OMat, first guess at the structure, which DFT may not use (13 atoms): 7 s on 4 vCPUs (Intel Xeon).", "The learned potential PET-OMat, screening and relaxations of candidate slabs, 3 runs (at most 112 atoms): from 58 s (1 face) to 4.7 min (13 faces) on 16 vCPUs, summing to 7.0 min.", "r²SCAN relaxation in a fixed cell, 4 runs (cell with vacuum): from 33 s (26 atoms, 36 k-points, 6 steps) to 1.8 min (52 atoms, 18 k-points, 7 steps) on 16 vCPUs (AMD EPYC), summing to 4.2 min.", "r²SCAN single point, 8 runs: from 27 s (13 atoms, 704 k-points) to 1.8 min (52 atoms, 40 k-points, cell with vacuum) on 16 vCPUs, summing to 8.0 min.", "Together these used 5.1 vCPU-hours.", "These runs were for 4 cuts of its faces together."]}}